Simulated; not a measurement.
{"series": "Loss of a proton from Sn(II) with 1 × L, at a net charge of −1", "what_changes": "the ligand L", "about": "These values are gathered from the members' own records, and the series may have further members that aren't given here. A pair of members is compared in the methods that have both. The methods disagree on it if two put it in opposite orders, each by more than any stated margin, and it's otherwise too close to tell if one is within that margin. Signs are counted likewise. A percentage is null where the mean size is within the margin. Agreement between methods doesn't show that they're right.", "quantities": [{"quantity": "pKa, with 12 outer waters", "methods_and_checks": ["Single points in def2-TZVPD and SMD water, with any CCSD(T) in a local approximation (DLPNO) and near its basis limit, on B3LYP-D4's structures and vibrations of the lowest forms that a learned potential proposed, at 25 °C. Any CCSD(T) has ωB97M-V's outer waters. All methods share their arrangements, which scatter by about 6 kJ/mol a solute, so small differences between members may be chance. Against 183 pKa values of complexes and oxoacids that were measured, or follow from measured constants, ωB97M-V's values with 12 outer waters were 1.6 powers of ten off on average (26% of their mean size), with a mean error of −0.3. The other methods' average misses were: PBE0-D3(BJ) 2.2, r²SCAN-D4 2.6, CCSD(T) 2.1 (on 81). Between like-charged cases that differ only in the ion or the ligand, the 1548 changes were off by 55% of their measured mean size, and 90% of the 1221 of a power of ten or more had the right sign. Within one oxidation state, the 563 changes were off by 80% of their measured mean size, and 85% of the 362 of a power of ten or more had the right sign. The check of ωB97M-V, whose marks were 2 powers of ten, 50% and 85%, was missed. "], "members": [{"member": "1-hydroxyethane-1,1-diphosphonate", "note": "[Sn(C₂H₆O₇P₂)(OH)(H₂O)]⁻ ⇌ [Sn(C₂H₄O₇P₂)(H₂O)₂]²⁻ + H⁺.", "ωB97M-V": -1.2, "PBE0-D3(BJ)": -1.4, "r²SCAN-D4": -2.4, "CCSD(T)": -0.5}, {"member": "citrate", "note": "[Sn(C₆H₅O₇)(H₂O)]⁻ ⇌ [Sn(C₆H₄O₇)(H₂O)]²⁻ + H⁺.", "ωB97M-V": 2.2, "PBE0-D3(BJ)": 2.5, "r²SCAN-D4": 1.7, "CCSD(T)": 3.4}], "agreement": {"margin": 0.5, "all methods": {"on_each_member's_sign": {"agree": 1, "disagree": 0, "too_close_to_tell": 1}, "on_each_pair's_order": {"agree": 1, "disagree": 0}}, "PBE0-D3(BJ) against ωB97M-V": {"on_each_member's_sign": {"agree": 2, "disagree": 0}, "on_each_pair's_order": {"agree": 1, "disagree": 0}, "mean_difference": 0.05, "mean_absolute_difference_as_percent_of_the_mean_size": 14.7, "mean_absolute_difference_in_changes_between_members_as_percent_of_their_mean_size": 14.7}, "r²SCAN-D4 against ωB97M-V": {"on_each_member's_sign": {"agree": 2, "disagree": 0}, "on_each_pair's_order": {"agree": 1, "disagree": 0}, "mean_difference": -0.85, "mean_absolute_difference_as_percent_of_the_mean_size": 50.0, "mean_absolute_difference_in_changes_between_members_as_percent_of_their_mean_size": 20.6}, "CCSD(T) against ωB97M-V": {"on_each_member's_sign": {"agree": 1, "disagree": 0, "too_close_to_tell": 1}, "on_each_pair's_order": {"agree": 1, "disagree": 0}, "mean_difference": 0.95, "mean_absolute_difference_as_percent_of_the_mean_size": 55.9, "mean_absolute_difference_in_changes_between_members_as_percent_of_their_mean_size": 14.7}}}, {"quantity": "pKa, with no outer waters", "methods_and_checks": ["Single points in def2-TZVPD and SMD water, with any CCSD(T) in a local approximation (DLPNO) and near its basis limit, on B3LYP-D4's structures and vibrations of the lowest forms that a learned potential proposed, at 25 °C. Each species' form was chosen by ωB97M-V, allowing for outer waters, and so needn't be its lowest without them, or in another method. Against 184 pKa values of complexes and oxoacids that were measured, or follow from measured constants, ωB97M-V's values with no outer waters were 3.7 powers of ten off on average (61% of their mean size), with a mean error of −1.6. The other methods' average misses were: PBE0-D3(BJ) 3.7, r²SCAN-D4 3.6, LC-ωPBE-D3(BJ) 3.8, CCSD(T) 4.3 (on 98). Between like-charged cases that differ only in the ion or the ligand, the 1583 changes were off by 91% of their measured mean size, and 87% of the 1256 of a power of ten or more had the right sign. Within one oxidation state, the 564 changes were off by 118% of their measured mean size, and 85% of the 363 of a power of ten or more had the right sign. The check of ωB97M-V, whose marks were 2 powers of ten, 50% and 85%, was missed. "], "members": [{"member": "1-hydroxyethane-1,1-diphosphonate", "note": "[Sn(C₂H₆O₇P₂)(OH)(H₂O)]⁻ ⇌ [Sn(C₂H₄O₇P₂)(H₂O)₂]²⁻ + H⁺.", "ωB97M-V": 7.0, "PBE0-D3(BJ)": 9.6, "r²SCAN-D4": 8.4, "LC-ωPBE-D3(BJ)": 9.6, "CCSD(T)": 9.3}, {"member": "citrate", "note": "[Sn(C₆H₅O₇)(H₂O)]⁻ ⇌ [Sn(C₆H₄O₇)(H₂O)]²⁻ + H⁺.", "ωB97M-V": 6.3, "PBE0-D3(BJ)": 10.1, "r²SCAN-D4": 8.4, "LC-ωPBE-D3(BJ)": 9.6, "CCSD(T)": 9.2}], "agreement": {"margin": 0.5, "all methods": {"on_each_member's_sign": {"agree": 2, "disagree": 0}, "on_each_pair's_order": {"agree": 0, "disagree": 0, "too_close_to_tell": 1}}, "PBE0-D3(BJ) against ωB97M-V": {"on_each_member's_sign": {"agree": 2, "disagree": 0}, "on_each_pair's_order": {"agree": 0, "disagree": 0, "too_close_to_tell": 1}, "mean_difference": 3.2, "mean_absolute_difference_as_percent_of_the_mean_size": 48.1, "mean_absolute_difference_in_changes_between_members_as_percent_of_their_mean_size": 171.4}, "r²SCAN-D4 against ωB97M-V": {"on_each_member's_sign": {"agree": 2, "disagree": 0}, "on_each_pair's_order": {"agree": 0, "disagree": 0, "too_close_to_tell": 1}, "mean_difference": 1.75, "mean_absolute_difference_as_percent_of_the_mean_size": 26.3, "mean_absolute_difference_in_changes_between_members_as_percent_of_their_mean_size": 100.0}, "LC-ωPBE-D3(BJ) against ωB97M-V": {"on_each_member's_sign": {"agree": 2, "disagree": 0}, "on_each_pair's_order": {"agree": 0, "disagree": 0, "too_close_to_tell": 1}, "mean_difference": 2.95, "mean_absolute_difference_as_percent_of_the_mean_size": 44.4, "mean_absolute_difference_in_changes_between_members_as_percent_of_their_mean_size": 100.0}, "CCSD(T) against ωB97M-V": {"on_each_member's_sign": {"agree": 2, "disagree": 0}, "on_each_pair's_order": {"agree": 0, "disagree": 0, "too_close_to_tell": 1}, "mean_difference": 2.6, "mean_absolute_difference_as_percent_of_the_mean_size": 39.1, "mean_absolute_difference_in_changes_between_members_as_percent_of_their_mean_size": 85.7}}}]}